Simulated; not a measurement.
{"property": "migration barrier, by several methods", "host": "ZnS", "host_structure": "zinc-blende", "defect": "interstitial Cr", "charge": 1, "unpaired_electrons": 5, "definition": "The highest point of the lowest path that was found on which the guest can travel without end in at least one direction, counted from the defect's lowest form (a form is a relaxed local minimum), at a fixed charge and spin. As for diffusion in equilibrium, the path needn't pass through that form, though a guest that starts there has to get out of it first. The guest may take a host atom's site while that atom stays beside it (within 3.3 Å for the lowest form, unless the path has a lower one, and about 4.7 Å on the way, or 0.3 Å more in the larger cell). It leaves out the energy to form the defect, and any trapping at others. That path is r²SCAN's, for travel in all three dimensions. A rough first look in r²SCAN tried the charges +3, +2, +1 and 0. This one was taken as the lowest of those over part of the gap. It needn't be the stable one at a given Fermi level.", "in_every_method": "The structures are r²SCAN's, in fixed supercells on the host's r²SCAN lattice, and the other methods' values are at those. A method shares the doubts of those that it builds on. There is no zero-point, thermal or spin–orbit term, and the two functionals have no added dispersion term. The number of unpaired electrons is held. A charged cell has a uniform background, and no correction, which would nearly cancel in a barrier.", "check_against_measurements": "Only the two functionals were set against measurements of anything like this defect. The search can miss a lower form or path, which no later method would mend, and a measured barrier can include trapping or be along a harder direction.", "methods": [{"method": "r²SCAN", "program": "dft", "how": "Plane-wave PAW DFT, on the host's r²SCAN lattice, with the supercell fixed and all atoms free. Forms were relaxed from many starts and joined by climbing-image elastic bands, in r²SCAN at 420 eV, in 64 sites with 2×2×2 k-points. The search then went on from its low forms and hops in 216 sites with one mean-value k-point. In all it took 48 relaxations and 14 bands in r²SCAN. r²SCAN's barrier is from single points on the deciding structures, at 520 eV with 2×2×2 k-points. Those runs were made earlier, and aren't among the times below.", "known_error": "It missed 10 loosely measured barriers of interstitials, most in nitrides, by 0.43 eV on average (at worst 1.15 too low).", "barrier_eV": 0.54}, {"method": "HSE06", "program": "dft", "how": "r²SCAN's value, plus the change from r²SCAN to HSE06 in self-consistent single points, in 64 sites at 520 eV with 2×2×2 k-points.", "known_error": "With its own structures it did about as well as r²SCAN on those.", "barrier_eV": 0.57}, {"method": "RPA+ on r²SCAN's orbitals", "program": "dft", "how": "r²SCAN's value, plus the change from r²SCAN to exact exchange with random-phase correlation and a local short-range correction, evaluated once on r²SCAN's orbitals. That is for the whole cell of 64 sites at 500 eV, without the cores' correlation, at the one k-point (½, ½, 0).", "known_error": "It wasn't checked on this sort of defect, and was no nearer than r²SCAN to other guests' measured barriers. Another k-point moved its change by up to 0.24 eV in a test with a small gap, and by 0.03 or less in four others.", "barrier_eV": 0.58, "each_run_with_its_scf": ["20.7 minutes on 32 vCPUs, with 23 GiB", "20.4 minutes on 32 vCPUs, with 23 GiB"]}, {"method": "RPA+ on HSE06's orbitals", "program": "dft", "how": "HSE06's value, plus the change from HSE06 to exact exchange with random-phase correlation and a local short-range correction, evaluated once on HSE06's orbitals. That is for the whole cell of 64 sites at 500 eV, without the cores' correlation, at the one k-point (½, ½, 0).", "known_error": "It wasn't checked on this sort of defect, and was no nearer than r²SCAN to other guests' measured barriers. Other k-points moved its change by up to 0.05 eV in five hops in Si and Ge.", "barrier_eV": 0.58, "each_run_with_its_scf": ["26.5 minutes on 32 vCPUs, with 33 GiB", "26.2 minutes on 32 vCPUs, with 33 GiB"]}, {"method": "CCSD(T) embedded in RPA+", "program": "dft", "how": "The value in RPA+ on HSE06's orbitals, plus the change when coupled cluster with singles, doubles and perturbative triples replaces it for a region around the defect, in the same cell and at the same k-point. It keeps about 8 to 11 virtual natural orbitals for each occupied one, with an MP2 correction for more. The rest of the crystal stays in RPA+.", "known_error": "It wasn't checked on this sort of defect, and was no nearer than r²SCAN to other guests' measured barriers. A larger region or more virtual orbitals moved it by up to 0.03 eV in five simple closed-shell hops.", "why_null": "It wasn't run, since a region of whole shells, with all the nearest neighbours of the atoms that change, would have over about 33 occupied orbitals, the limit that was set for these machines' memory.", "barrier_eV": null}], "structures": {"about": "r²SCAN's places in the smaller cell, in Å, of the atoms near the change, at the minimum and then at the saddle, where like atoms are paired by nearness. The saddle needn't lie beside the minimum, so the arrows needn't show a single hop, and an atom's periodic image may be nearer to the guest than the place that is shown.", "unit_cell_ang": [[5.389, 0.0, 0.0], [0.0, 5.389, 0.0], [0.0, 0.0, 5.389]], "supercell_ang": [[0.0, -10.778, 0.0], [-10.778, 0.0, 0.0], [0.0, 0.0, -10.778]], "atoms": ["Cr 0.00 0.00 0.00 → 0.72 -0.73 -0.73", "S 1.39 -1.39 1.40 → 1.38 -1.39 1.44", "S 1.39 1.40 -1.39 → 1.38 1.44 -1.38", "S -1.40 -1.39 -1.39 → -1.45 -1.39 -1.38", "S -1.40 1.39 1.39 → -1.33 1.32 1.33", "Zn 0.00 0.00 -2.80 → -0.10 0.09 -2.97", "Zn 2.80 0.00 0.00 → 2.97 0.09 0.09", "Zn 0.00 -2.80 0.01 → -0.10 -2.97 0.09", "Zn -0.01 2.80 0.01 → -0.01 2.72 0.01", "Zn -0.01 0.00 2.81 → -0.01 0.00 2.73", "Zn -2.81 0.00 0.00 → -2.73 0.00 0.01"]}, "run_times": ["r²SCAN single point, in the DFT code, 2 runs (65 atoms): 39 to 41 s each on 16 vCPUs (AMD EPYC).", "HSE06 single point, in the DFT code, 2 runs (65 atoms): 188 to 222 s each on 16 vCPUs (AMD EPYC).", "RPA+ single point on r²SCAN's orbitals, in the DFT code, 2 runs (65 atoms): 1,227 to 1,243 s each on 32 vCPUs (AMD EPYC).", "RPA+ single point on HSE06's orbitals, in the DFT code, 2 runs (65 atoms): 1,575 to 1,592 s each on 32 vCPUs (AMD EPYC)."]}